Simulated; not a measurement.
{"formula": "Ag14ZnGe", "space_group": "Amm2", "property": "Bader charges", "method": {"name": "r²SCAN, with Bader's analysis of the density", "program": "our DFT code", "known_error": "In our tests on over 100 crystals, our DFT code's and VASP's mean charges of an element differed by 0.01 e in the median, and by about 0.3 e at most, in perchlorates, where our DFT code's match a calculation with all the electrons."}, "notes": ["A Bader charge is not an oxidation state: in a salt it's usually smaller, and in an alloy it also counts how the atoms share the space.", "Our own script averages the atoms' charges, and gives any maximum of the density on a bond between two like atoms of a non-metal or metalloid to those atoms.", "Electrons between the atoms, as in an electride, count as an atom's unless the density has a maximum there."], "structure": {"cell": {"a": 9.414, "b": 5.807, "c": 10.024}, "sites": [["Ag", "2a", 0, 0, 0], ["Ag", "2a", 0, 0, 0.5001], ["Ag", "4c", 0.2486, 0, 0.1682], ["Ag", "4c", 0.2514, 0, 0.6693], ["Ag", "4d", 0, 0.2494, 0.7512], ["Ag", "4e", 0.5, 0.2495, 0.0867], ["Ag", "8f", 0.2541, 0.248, 0.9174], ["Zn", "2b", 0.5, 0, 0.8337], ["Ge", "2b", 0.5, 0, 0.3355]], "relaxed_in": "r²SCAN", "starting_structure": "a calculated one from the Alexandria database"}, "values": {"mean_charges_e": {"Ag": -0.02, "Zn": 0.32, "Ge": -0.05}, "mean_basin_volumes_Å3": {"Ag": 17.3, "Zn": 14.1, "Ge": 17.9}}, "ground_state": {"method": "r²SCAN", "program": "our DFT code", "energy_above_hull_meV_per_atom": 42, "magnetic_order": "none"}, "run_times": {"this_property": ["Our DFT code, r²SCAN single point with Bader charges (16 atoms, 864 k-points): 98 s on 16 vCPUs (Intel Xeon)."]}}